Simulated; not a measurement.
{"formula": "Tl3Nd3NpS8", "space_group": "R-3m", "property": "refractive index and optical absorption", "method": {"name": "r²SCAN+rVV10 by independent particles, moved to HSE06's gap, without excitons, local fields, phonons or spin–orbit coupling", "program": "our DFT code", "known_error": "We have no test on magnets or with 4f electrons held in the core, and in our tests on 54 other crystals with direct gaps over 1.2 eV, it missed the refractive index measured below the gap by 3% on average."}, "notes": ["Spin–orbit coupling, which is left out, splits a partly filled f shell, and may change the gap and this spectrum markedly.", "The onsets share the error of HSE06's gap. We have no test on such magnets, and in our tests on four magnetic dioxides of actinides HSE06 missed the measured gap by 0.3 eV on average.", "The remaining notes are on the crystal's structure and ground state.", "Nd is calculated as trivalent, with its 4f electrons held in the core, so their moment and levels are left out. Its PAW file is pslibrary's, regenerated with an added f projector that was set by agreement with VASP.", "A partly filled 5f shell has several states in r²SCAN, and a calculation can end in one that is up to 0.1 eV per atom above the lowest, with another gap and another ranking of the magnetic orders.", "The ground state's moments on neptunium are the spins alone, without the orbital moments that spin–orbit coupling brings. The real moments on neptunium, and their order, may be quite different, or they may vanish.", "r²SCAN puts the filled 5f levels of neptunium too high and the empty ones too low, so the real gap may be much wider than r²SCAN's.", "The ground state's values with spin–orbit coupling are our DFT code's without it, plus the changes that VASP finds in r²SCAN, since our DFT code can't add it with our PAW files that hold 4f electrons in the core.", "r²SCAN+rVV10 can choose the wrong magnetic order, or give one to a crystal that really has none."], "caution": "Some of these results are doubtful; see the notes after them.", "structure": {"cell": {"a": 8.232, "c": 22.318}, "sites": [["Tl", "9d", 0.5, 0, 0.5], ["Nd", "9e", 0.5, 0, 0], ["Np", "3a", 0, 0, 0], ["S", "6c", 0, 0, 0.2644], ["S", "18h", 0.1592, 0.8408, 0.0665]], "relaxed_in": "r²SCAN+rVV10", "starting_structure": "a calculated one from the Alexandria database"}, "values": {"refractive_index_at_long_wavelengths": 2.45, "electronic_permittivity": 6.01, "refractive_index_at_589_nm": 2.63, "refractive_index_at_589_nm_by_polarisation": {"across c": 2.65, "along c": 2.59}, "birefringence_at_long_wavelengths": 0.033, "birefringence_at_589_nm": 0.061, "abbe_number": null, "onset_of_direct_absorption_at_1_per_μm_eV": 2.76, "onset_above_band_gap_eV": 0.96, "onset_of_direct_absorption_at_10_per_μm_eV": 3.33, "direct_absorption_at_589_nm_per_μm": 0.013, "efficiency_of_an_ideal_solar_cell_0.5_μm_thick_by_direct_absorption_percent": 8.4}, "ground_state": {"method": "r²SCAN+rVV10", "program": "our DFT code", "energy_above_hull_meV_per_atom": 44, "magnetic_order_without_4f_moments": "antiferromagnetic", "kind_of_order_is_decided_in_this_method": false}, "notes_on_the_results": {"notes": ["Every transition is moved up by 0.73 eV, which makes the least direct gap 1.93 eV, as in HSE06. The band gap in HSE06 is 1.80 eV, and without phonons nothing is absorbed between the two.", "The transition across r²SCAN+rVV10's least direct gap is forbidden or nearly so: its Kane energy 2|p|²/m is under 0.01 eV. The first transition at that point whose mean Kane energy is 1 eV or more lies 1.21 eV higher.", "Direct absorption that is under 1 per μm, but can still matter in a thick piece, begins at the least direct gap of 1.93 eV.", "Some polarisation reaches 1 per μm at 2.32 eV, but from 2.51 to 2.71 eV none does, and only at 2.83 eV do they all. By axis, it is first reached at 2.35 eV across c and 2.82 eV along c. In between, the strongest absorption falls back to 0.61 per μm, at 2.58 eV.", "Up to 9 eV, the mean ε₂, smoothed by 0.1 eV, has a peak of 12 at 5.6 eV.", "Light of 589 nm lies above the direct gap, so the index there is the real part of a complex one, which we haven't tested and which can change fast with the wavelength. The mean index rises by 0.1432 from 656 to 486 nm, for an Abbe number of 11.4, which doesn't count, since the crystal absorbs at or near those wavelengths.", "Sunlight (AM1.5G) offers 19.6 mA/cm² above the band gap of 1.80 eV, of which a film 500 nm thick on a mirror, with no reflection at its front, absorbs 6.2 by direct transitions. With only the radiative loss of a perfect absorber with that gap, a film's efficiency would be 8.4%.", "In a magnet one shift for all transitions is crude, and those within an ion's own shell, which colour many such crystals, are missing. With Tl and Np, spin–orbit coupling could lower the edge by anything from almost nothing to about 1.2 eV, and no value from this spectrum is corrected for that. If p, d or f levels of Tl and Np form a band edge, spin–orbit coupling mixes them, which can brighten a weak or forbidden transition, though not one that parity forbids, and can shrink the spread between polarisations. The 4f electrons of Nd are held in the core, so every transition from or to them is missing, and the real crystal can absorb light below these onsets. r²SCAN+rVV10 misplaces the f levels of Np, so the transitions from or to them are unreliable.", "The order of its spins splits polarisations that the given structure makes alike, so the spread of the onsets is unsure, and the birefringence may owe something to that order.", "Spin–orbit coupling, which is left out, may take much of so narrow a gap or invert it, which would make this spectrum's edge false.", "A weaker band lies below the main absorption, and the onset at 1 per μm may be either's.", "The remaining notes are on the crystal's structure and ground state.", "The magnetic order is undecided, since the states that were compared may fill their orbitals differently."]}, "run_times": {"this_property": ["Our DFT code, HSE06 single point with band energies, 2 runs (30 atoms, 8 k-points, bands at 5 k-points, spin-polarised): 8.9 to 9.4 min each on 32 vCPUs (AMD EPYC).", "Our DFT code, PBEsol+U single point, 2 runs (30 atoms, 4 k-points, spin-polarised): 15 s to 3.2 min each on 4 vCPUs (AMD EPYC).", "Our DFT code, PBEsol+U search for the lowest filling of the orbitals (30 atoms, 4 k-points, spin-polarised, light settings): 82 s on 4 vCPUs (AMD EPYC).", "Our DFT code, r²SCAN+rVV10 single point with independent-particle optics, 2 runs (30 atoms, 48 k-points, spin-polarised): 1.8 min (1 k-point for the optics, 101 empty bands) and 41 min (207 empty bands, k·p interpolation between the k-points) on 16 vCPUs (AMD EPYC).", "Together these used 21 vCPU-hours."]}}